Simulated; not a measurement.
{"formula": "Sc2PtSi2", "space_group": "C2/m", "property": "magnetic ordering temperature, exchange couplings and magnons", "method": {"name": "r²SCAN linear response, with a classical Monte Carlo", "program": "The DFT code and UppASD 6.0.2"}, "notes": ["The spins are turned slightly, with all the electrons free to relax, and the energy is mapped on E = −Σ J e·e over pairs of unit vectors, so a positive J favours parallel spins.", "The Curie–Weiss temperature is much rougher than an ordering temperature, and can have the wrong sign where couplings compete.", "A coupling's neighbours are the number of such pairs that an atom of its first site has, on average.", "An element's sites are numbered as they come in the structure.", "The values leave out spin–orbit coupling."], "caution": "Some of these results are doubtful; see the notes after them.", "structure": {"cell": {"a": 9.89, "b": 4.103, "c": 9.599, "beta": 117.15}, "sites": [["Sc", "4i", 0.0018, 0, 0.3216], ["Sc", "4i", 0.1846, 0, 0.104], ["Pt", "4i", 0.2755, 0, 0.6556], ["Si", "4i", 0.3636, 0, 0.4403], ["Si", "4i", 0.4764, 0, 0.1132]], "relaxed_in": "r²SCAN", "starting_structure": "a calculated one, made by putting other elements into a structure from the Materials Project or the Crystallography Open Database and relaxing it with the learned potential PET-OMat"}, "values": {"curie_temperature_K": 115, "mean_field_temperature_K": 165, "curie_weiss_temperature_K": 165, "model_keeps_the_order": true, "magnon_bandwidth_meV": 240, "spin_wave_stiffness_meV_Å2": 512, "exchange_stiffness_pJ_per_m": 1.2, "mean_spins_with_what_they_induce_μB": {"Sc2": 0.53}, "chief_couplings": [{"pair": "Sc2–Sc2", "distance_Å": 3.27, "neighbours": 1, "J_meV": 5.8}, {"pair": "Sc2–Sc2", "distance_Å": 3.5, "neighbours": 2, "J_meV": 10.5}, {"pair": "Sc2–Sc2", "distance_Å": 4.1, "neighbours": 2, "J_meV": 2.0}, {"pair": "Sc2–Sc2", "distance_Å": 5.24, "neighbours": 2, "J_meV": 1.3}, {"pair": "Sc2–Sc2", "distance_Å": 5.35, "neighbours": 4, "J_meV": 1.3}, {"pair": "Sc2–Sc2", "distance_Å": 6.77, "neighbours": 2, "J_meV": -0.6}, {"pair": "Sc2–Sc2", "distance_Å": 7.31, "neighbours": 1, "J_meV": 1.1}, {"pair": "Sc2–Sc2", "distance_Å": 7.37, "neighbours": 1, "J_meV": 1.0}]}, "ground_state": {"method": "r²SCAN", "program": "dft", "energy_above_hull_meV_per_atom": 33, "magnetic_order": "ferromagnetic"}, "notes_on_the_results": {"notes": ["No d or f shell in it has a moment of over 0.25 μB, so the model takes the atoms with the largest moments for its spins. Such moments needn't act as rigid spins, so its temperatures may be far off.", "In this calculation it is a metal. The moment on Sc1 (0.11 μB) counts as induced, and not as a spin. Induced moments are by Hirshfeld's partitioning.", "All of one atom's couplings add up to: Sc2 +42.6 meV. The model fades them out between 12 and 24 Å, and each sum is of the faded ones, though the chief couplings are given whole.", "In the model this order is stable against every small turn, so no spiral, canting or other order lies lower.", "Moments this small change their size as they turn, which the model leaves out, so the temperatures may be wrong by a factor of two or more.", "The magnons are from linear spin-wave theory without anisotropy. Their stiffness is the geometric mean of three principal values that run from 340 to 870 meV Å². The higher magnons would be broadened by the electrons' spin flips. The model holds these small moments at a fixed size, so its magnons may be far off.", "The response is on a k-mesh of 540 points, with a smearing of 0.1 eV.", "A metal's distant couplings converge slowly. In our test on 142 metals of up to 16 atoms, by the force theorem, a k-mesh 1.5 times as fine, with the couplings faded out by 36 Å, changed the mean-field temperature by a median 1%. It changed those stiffnesses and magnon speeds that we would give as values by a median 3%, and one in ten by over 14%, and it reversed the order's stability against small turns in 9 of the metals.", "The remaining notes are on the crystal's structure and ground state.", "Another structure of this formula, one from OQMD in space group P4/mbm, lies 31 meV per atom below the crystal.", "DFT often gives a metal weak moments that the real one lacks, so this one's may not be real."]}, "run_times": {"this_property": ["r²SCAN single point (10 atoms, 100 k-points, spin-polarised, light settings): 10 s on 4 vCPUs (Intel Xeon).", "r²SCAN single point with exchange couplings (10 atoms, 540 k-points, spin-polarised): 11 min on 8 vCPUs (Intel Xeon).", "UppASD, classical Heisenberg Monte Carlo temperature scan with the model's ground state and spin waves (2 spins and 668 couplings per cell, supercells of some thousands of spins): 5.1 min on 2 vCPUs (AMD EPYC).", "Together these used 98 vCPU-minutes."]}}